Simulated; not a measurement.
{"formula": "NaCu(SO4)F", "space_group": "C2/c", "property": "lattice thermal conductivity", "of": {"temperature_K": 600}, "method": {"name": "the phonons' Boltzmann equation with three-phonon, four-phonon and isotope scattering but none by spins, and wave-like tunnelling between branches, on forces from r²SCAN", "program": "The DFT code, phono3py 4.13 and FourPhonon 1.3, with our own scripts for the force constants", "known_error": "In our tests near 300 K, some in PBEsol, crystals that were too anharmonic for this method or had imaginary modes came out at 0.3 to 4 times the measured value."}, "notes": ["The crystal is taken as perfectly ordered, and any mixing of its elements on one kind of site, as in a solid solution, would usually lower the conductivity, and greatly if their masses differ widely.", "The forces are those of the antiferromagnetic state that was calculated, at 0 K. Heat that the spins carry is left out, and so is their scattering of phonons. That scattering would lower the lattice's part, above all where the spins are disordered. In our test at 300 K, MnF₂, MnO and MnTe, and NiO and Fe₂O₃ with a U, came out at 0.7 to 1.4 times their measured conductivities, but Cr₂O₃ at 3.4 times.", "Wavevectors q are in the reciprocal axes of the conventional cell. After ≡ comes the shortest equivalent one.", "The remaining notes are on the crystal's structure and ground state.", "r²SCAN can choose the wrong magnetic order, or give one to a crystal that really has none."], "caution": "Some of these results are doubtful; see the notes after them.", "values": {"conductivity_W_per_m_K": null}, "structure": {"cell": {"a": 6.784, "b": 8.517, "c": 6.839, "beta": 109.41}, "sites": [["Na", "4e", 0, 0.3508, 0.25], ["Cu", "4a", 0, 0, 0], ["S", "4e", 0, 0.6985, 0.25], ["O", "8f", 0.1148, 0.1982, 0.6453], ["O", "8f", 0.1488, 0.4006, 0.9059], ["F", "4e", 0, 0.0926, 0.25]], "relaxed_in": "r²SCAN", "starting_structure": "a calculated one from the Materials Project"}, "ground_state": {"method": "r²SCAN", "program": "dft", "energy_above_hull_meV_per_atom": 0, "magnetic_order": "antiferromagnetic"}, "notes_on_the_results": {"notes": ["The conductivity isn't settled, since at 600 K the calculated widths of its phonons are on average 23.5% of their frequencies, counting none as over 100%, and we trust this perturbation theory only up to 8%. Without four-phonon scattering, whose calculated rates are unsure once they are so high, the mean width would be 10.6%. The fitted force constants give no imaginary phonon.", "The solution itself came to 0.89 W/(m K), as a mean over directions. That and the figures below may be far off, and count as no values. In our tests, crystals that were too anharmonic mostly came out at 0.4 to 0.9 times their measured conductivities, but CuI at 4 times. The force constants were fitted to the forces in 86 randomly displaced supercells, with Born charges found by perturbation theory with PBEsol+U, on the crystal as relaxed in that, with a U of 7 eV on Cu.", "By direction, the solution came to 0.62 W/(m K) along a, 0.98 along b and 1.09 along c, and its principal values are 0.59, 0.98 and 1.10. The lowest lies 6° from the normal to b and c.", "The heat capacity is 3.16 MJ/(m³ K). In displacements as large as classical thermal motion's, the cubic forces are 21% of the harmonic ones. The strongest bonds set that figure, which says little of a loosely held atom. Over all the modes, most of which carry little heat, the phonons' widths are on average 23.5% of their frequencies, and would be 10.6% without four-phonon scattering. Four-phonon collisions make 48% of the scattering of those that carry the heat.", "Half of the heat is carried by phonons below 161 cm⁻¹, and nine tenths below 636, in a spectrum that reaches 1214 and whose widest gap runs from 645 to 955. Half is carried by free paths of over 0.34 nm, in modes that hold 6.9% of the heat capacity. Half is carried by phonons that are faster than 1.9 km/s, and half by those that live longer than 0.20 ps. These medians follow whichever modes still carry the heat, so more scattering can raise them.", "By frequency, in steps of 200 cm⁻¹ from zero, the shares of the heat are 58, 17, 15, 2, 0 and 9%. By branch, counted from the lowest at each wavevector, the first 6 carry 11, 8, 3, 5, 6 and 4%, and the other 42 together 64%.", "These are the 8 modes with the largest shares of the heat on this mesh of 490 wavevectors, each with its number of equivalent wavevectors, its frequency, speed and lifetime, and their joint share: branch 1 at q = (1/7, 0, 0), ×2, 16 cm⁻¹, 2.6 km/s, 5.6 ps, 2.6%; branch 2 at q = (0, 1/5, 0), ×2, 19 cm⁻¹, 2.5 km/s, 4.2 ps, 2.0%; branch 1 at q = (1/7, 0, −1/7), ×2, 21 cm⁻¹, 2.4 km/s, 4.0 ps, 1.6%; branch 2 at q = (1/7, 0, 0), ×2, 16 cm⁻¹, 2.2 km/s, 4.8 ps, 1.6%; branch 1 at q = (0, 0, 1/7), ×2, 15 cm⁻¹, 2.4 km/s, 3.7 ps, 1.5%; branch 1 at q = (1/7, 1/5, 0), ×4, 25 cm⁻¹, 2.6 km/s, 1.3 ps, 1.0%; branch 2 at q = (1/7, 1/5, 0), ×4, 33 cm⁻¹, 3.1 km/s, 0.84 ps, 1.0%; branch 5 at q = (0, 1/5, 0), ×2, 51 cm⁻¹, 6.2 km/s, 0.32 ps, 1.0%. The modes nearest Γ also stand for the longer waves that the mesh misses, so their shares, and those of the lowest frequencies, depend on the mesh. The four-phonon rates are sampled at random, so the lifetime and share of a mode that is scattered mostly that way can be far off.", "It would be 39% higher without four-phonon scattering, the same with one isotope of each element, and the same by relaxation times, which treat every collision as resisting the flow. Tunnelling between modes gives 74% of it, or 0.66 W/(m K), which is left out of the shares of the heat above. In grains of 100 nm, whose walls scatter every phonon, it is 0.89 W/(m K), or 100% as much. That includes 0.66 W/(m K) of tunnelling, which was calculated again with the walls' scattering added to the modes' widths. Of the heat in those grains, tunnelling aside, half is carried below 165 cm⁻¹ and nine tenths below 636, and the lowest three branches carry 21%. With tunnelling, the conductivity within such a grain is 0.62 W/(m K) along a, 0.97 along b and 1.09 along c. Tunnelling isn't calculated again for the mean values without four-phonon scattering and with one isotope of each element, but is held at 0.66 W/(m K).", "By the fitted force constants, the lowest optical mode at Γ is 42 cm⁻¹, moving the atoms mostly along c, with 86% of its kinetic energy on Na; and the lowest mode of the waves that double the cell, at the zone-boundary point q = (1, 0, 0) ≡ (0, 1, 0), is 36 cm⁻¹, moving the atoms mostly along c, with 90% of its kinetic energy on Na. Under 40 cm⁻¹ the fit can be off by tens of cm⁻¹, and can hide a weak instability. A mode can be low because its atoms are heavy, so these shares needn't show which atom is held most loosely.", "At 600 K its phonons are strongly damped. Heat then also shifts their frequencies, which is left out, and can change the value by a third or more. The widths and the four-phonon share may be too high, and the conductivity too low, since the crystal has stiff bonds, with phonons up to 1214 cm⁻¹, and where such bonds swing, as in a molecular ion, this method can overstate four-phonon scattering.", "A separate calculation of its harmonic spectrum, by frozen waves, found no imaginary mode at its own wavevectors.", "The remaining notes are on the crystal's structure and ground state.", "Without a U, the gap in r²SCAN of a compound with moments on an open d shell can be several times too narrow."]}, "run_times": {"this_property": ["Drawing of randomly displaced supercells: 2 s on 4 vCPUs (AMD EPYC).", "r²SCAN single point, 90 runs (spin-polarised): from 13 s (48 atoms, 9 k-points) to 75 s (80 atoms, 18 k-points) on 16 vCPUs, summing to 39 min.", "PBEsol+U single point, 4 runs (16 atoms, spin-polarised): from 14 s (30 k-points, light settings) to 20 s (63 k-points) on 4 vCPUs (AMD EPYC), summing to 69 s.", "PBEsol+U single point (16 atoms, 245 k-points, spin-polarised): 25 s on 16 vCPUs (AMD EPYC).", "PBEsol+U search for the lowest filling of the orbitals, 2 runs (16 atoms, 18 k-points, spin-polarised, light settings): 12 to 14 s each on 4 vCPUs (AMD EPYC).", "PBEsol+U relaxation (16 atoms, 63 k-points, spin-polarised, 6 steps): 17 s on 16 vCPUs (AMD EPYC).", "PBEsol+U single point with band energies, 3 runs (16 atoms, 245 k-points, spin-polarised): from 18 s (bands at 17 k-points) to 32 s (bands at 185 k-points) on 16 vCPUs (AMD EPYC), summing to 75 s.", "PBEsol+U DFPT permittivity and Born charges with their ground state (16 atoms, 100 k-points, further k-points of its own for the field's response, spin-polarised): 55 s on 16 vCPUs (AMD EPYC).", "phono3py and FourPhonon, phonon Boltzmann transport with three-phonon scattering and randomly sampled four-phonon processes, after a fit of force constants to given forces (16 atoms, 490 three-phonon q-points): 7.8 min on 16 vCPUs (AMD EPYC).", "Together these used 13 vCPU-hours."]}}